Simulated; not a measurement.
{"formula": "Ti2V3Al3", "space_group": "Pmmm", "property": "orbital make-up of the electronic states", "method": {"name": "r²SCAN, with Löwdin's projections of the states", "program": "our DFT code", "known_error": "In our tests on 61 crystals, our DFT code and VASP agreed within 0.05 eV on a centre and 1 point on a share nine times in ten, but another choice of orbitals often changes a share by 10 to 60% of itself, and typically moves a centre by 0.1 eV, or by 0.3 for an early metal's d and 0.7 for a metal's p."}, "notes": ["Our DFT code projects the states on free atoms' orbitals, made orthogonal by Löwdin's method, and our own script averages over energy, so counts and shares are approximate.", "A shell's centre is the mean energy of the middle 80% of its filled states, over all its element's atoms, and its marks are the means around their 10% and 90% points. Its count includes its share of the bonds, so a formally empty shell has one too.", "Energies are from the Fermi level, and states are counted down to −17 eV. A shell may have gaps between its marks, so its centre is a mean and needn't be a level. Weight in a distant band can pull a mark far out, and the centre too.", "Densities of states are of both spins, and are converged to about 5%, except beside narrow peaks and in dips. Those at the Fermi level are averaged over about 0.1 eV, so beside a steep edge they take in its tail.", "The rest of the states lies in shells that aren't named, such as most elements' outer s, or in no orbital, as between the atoms. Most metals' empty p shells aren't projected on, so their neighbours' counts and shares take in part of that weight.", "The remaining notes are on the crystal's structure and ground state.", "r²SCAN can give a metal moments that are too large, or that the real one lacks, and can choose the wrong order."], "structure": {"cell": {"a": 3.622, "b": 4.019, "c": 8.258}, "sites": [["Ti", "2q", 0, 0, 0.2467], ["V", "1e", 0, 0.5, 0], ["V", "2t", 0.5, 0.5, 0.2422], ["Al", "1b", 0.5, 0, 0], ["Al", "1d", 0.5, 0, 0.5], ["Al", "1g", 0, 0.5, 0.5]], "relaxed_in": "r²SCAN", "starting_structure": "a calculated one from the Alexandria database"}, "values": {"filled_shells": {"Ti 3d": {"electrons_per_atom": 3.0, "centre_eV": -1.6, "lower_mark_eV": -3.8, "upper_mark_eV": -0.3}, "V 3d": {"electrons_per_atom": 3.9, "centre_eV": -1.49, "lower_mark_eV": -3.2, "upper_mark_eV": -0.4}, "Al 3p": {"electrons_per_atom": 2.5, "centre_eV": -3.09, "lower_mark_eV": -6.5, "upper_mark_eV": -1.0}}, "states_at_the_fermi_level_per_eV_per_atom": 0.44, "mean_states_per_eV_per_atom_in_ranges_from_the_fermi_level": {"−1.5 to 0 eV": 0.93, "−0.3 to 0 eV": 0.62, "0 to 0.3 eV": 0.55, "0 to 1.5 eV": 0.89}, "shares_at_the_fermi_level_percent": {"V 3d": 49, "Ti 3d": 34, "Al 3p": 10, "the rest": 7}, "states_at_the_fermi_level_per_eV_per_atom_of_its_element": {"Ti 3d": 0.61, "V 3d": 0.58, "Al 3p": 0.12}}, "ground_state": {"method": "r²SCAN", "program": "our DFT code", "energy_above_hull_meV_per_atom": 85, "magnetic_order": "antiferromagnetic"}, "notes_on_the_results": {"notes": ["Within 1.5 eV of the Fermi level the density of states, per eV and atom and averaged over about 0.1 eV, is highest (1.38) at +0.55 eV. Within 1.5 eV of the Fermi level it is lowest (0.43) at +0.05 eV."]}, "run_times": {"this_property": ["Our DFT code, r²SCAN single point with density of states (16 atoms, 245 k-points, 1,152-point k-mesh for the density of states, spin-polarised): 94 s on 16 vCPUs (AMD EPYC)."]}}